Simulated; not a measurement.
{"formula": "Ba3Al2MoO8", "space_group": "P-3m1", "property": "altermagnetism and spin splitting", "method": {"name": "r²SCAN+U (U = 2.7 eV on Mo)", "program": "dft", "known_error": "Its classing of a given order agreed with a second analysis for all 137 antiferromagnets in our tests, so it is as sure as the calculated order and structure."}, "notes": ["These values belong to the calculated collinear order, which may well not be the real one, and another order would have others.", "The remaining notes are on the crystal's structure and ground state.", "The gap in r²SCAN+U may be too narrow, but a U on Mo or W can also open a gap in a crystal that is really a metal.", "r²SCAN+U can choose the wrong magnetic order, or give one to a crystal that really has none."], "values": {"is_altermagnet": false, "largest_spin_moment_within_a_sphere_μB": 1.14}, "structure": {"cell": {"a": 5.675, "c": 7.39}, "sites": [["Ba", "1a", 0, 0, 0], ["Ba", "2d", "1/3", "2/3", 0.323], ["Al", "2d", "1/3", "2/3", 0.7649], ["Mo", "1b", 0, 0, 0.5], ["O", "2d", "1/3", "2/3", 0.9946], ["O", "6i", 0.1665, 0.8335, 0.668]], "relaxed_in": "r²SCAN+U (U = 2.7 eV on Mo)", "starting_structure": "a calculated one from the Alexandria database"}, "ground_state": {"method": "r²SCAN+U", "program": "dft", "energy_above_hull_meV_per_atom": 81, "magnetic_order": "antiferromagnetic"}, "notes_on_the_results": {"notes": ["In the calculated order, spins are opposed in 2/3 of the Mo–Mo pairs at 5.68 Å and in all at 7.39 Å. The real crystal's pattern can be another.", "It isn't an altermagnet, since a translation takes one spin's atoms to the other's, which makes the two spins' bands the same at every k-point. None of the orders that were searched is one."]}}